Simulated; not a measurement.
{"formula": "KLiY2Se4", "space_group": "Cmcm", "property": "electric field gradients and quadrupole couplings", "method": {"name": "r²SCAN+rVV10", "program": "dft", "known_error": "In our tests on 74 crystals, 83 quadrupole couplings of various elements lay typically 10% from the measured ones, and within 25% four times in five, though small ones can be far off."}, "notes": ["The gradients are for atoms at rest. Vzz is the tensor's principal value of largest size. A coupling is the size of eQVzz/h, for the isotope's tabulated quadrupole moment Q (Stone, IAEA, INDC(NDS)-0833, 2021). A site's number counts its element's sites in the structure's order.", "The remaining notes are on the crystal's structure and ground state.", "The gap in r²SCAN+rVV10 is typically 20 to 30% too narrow, by our tests."], "caution": "Some of these results are doubtful; see the notes after them.", "values": {"sites": {"K": {"Vzz_1e21_V_per_m2": 0.88, "asymmetry": 0.0, "isotope": "39K", "quadrupole_coupling_size_MHz": 1.29, "highest_NQR_line_MHz": 0.645}, "Li": {"Vzz_1e21_V_per_m2": -0.064, "asymmetry": 0.83, "Vzz_axis": "along a", "isotope": "7Li", "quadrupole_coupling_size_MHz": 0.062, "highest_NQR_line_MHz": 0.035}, "Y": {"Vzz_1e21_V_per_m2": -1.58, "asymmetry": 0.9}, "Se1": {"Vzz_1e21_V_per_m2": -5.94, "asymmetry": 0.83}, "Se2": {"Vzz_1e21_V_per_m2": 3.48, "asymmetry": 0.11}, "Se3": {"Vzz_1e21_V_per_m2": 1.75, "asymmetry": 0.72}}}, "structure": {"cell": {"a": 4.156, "b": 13.786, "c": 14.434}, "sites": [["K", "4c", 0, 0.11, 0.25], ["Li", "4c", 0, 0.8356, 0.25], ["Y", "8f", 0, 0.3658, 0.0624], ["Se", "4a", 0, 0, 0], ["Se", "4c", 0, 0.4314, 0.25], ["Se", "8f", 0, 0.2662, 0.6099]], "relaxed_in": "r²SCAN+rVV10", "starting_structure": "a calculated one from the Alexandria database"}, "ground_state": {"method": "r²SCAN+rVV10", "program": "dft", "energy_above_hull_meV_per_atom": 26, "magnetic_order": "none"}, "notes_on_the_results": {"notes": ["Where the asymmetry is near 1, Vzz's sign and axis say little."]}, "run_times": {"this_property": ["r²SCAN+rVV10 single point with electric field gradients (16 atoms, 96 k-points): 15 s on 16 vCPUs (Intel Xeon)."]}}